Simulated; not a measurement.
{"formula": "MoC", "space_group": "P6_3/mmc", "property": "relaxed structure and ground state", "method": {"name": "rVV10", "program": "VASP 6.6.1", "in_general": "The crystal is relaxed with density functional theory in VASP, a plane-wave PAW code, using rVV10, a nonlocal van der Waals functional, with spin. DFT starts from a learned potential's guess (PET-MAD or PET-OMat) where that lies near the starting structure, and from the starting structure too where the guess goes far. A few collinear magnetic orders are tried wherever a moment survives, and the relaxation keeps the starting symmetry unless such an order lowers it. All this is at 0 K, for perfectly ordered crystals, without zero-point energy, spin–orbit coupling or a Hubbard U. VASP gives the energies, forces and stresses, and our own optimiser moves the atoms and the cell, with the stress corrected for the finite cutoff."}, "structure": {"cell": {"a": 3.04, "c": 10.761}, "sites": [["Mo", "4f", "1/3", "2/3", 0.6201], ["C", "2a", 0, 0, 0], ["C", "2c", "1/3", "2/3", 0.25]], "relaxed_in": "rVV10", "starting_structure": "a calculated one from the Materials Project", "before_relaxation": {"space_group": "P6_3/mmc", "cell": {"a": 2.993, "c": 10.93}, "sites": [["Mo", "4f", "1/3", "2/3", 0.6212], ["C", "2a", 0, 0, 0], ["C", "2c", "1/3", "2/3", 0.25]]}}, "values": {"volume_Å3_per_atom": 10.76, "density_g_per_cm3": 8.33, "formation_energy_eV_per_atom": 0.165, "band_gap_eV": 0.0, "magnetic_order": "none"}, "notes_on_the_results": {"notes": ["Relaxed MoC: space group P6_3/mmc, 8 atoms in the primitive cell, 10.76 Å³ per atom, 8.33 g/cm³", "Neighbours: Mo has 6 C (3 at 2.18 and 3 at 2.24 Å) and 10 Mo (1 at 2.80, 6 at 3.04 and 3 at 3.12 Å) [MoC₆ octahedron, angles 85 to 93°]. C1 has 6 Mo at 2.18 Å. C2 has 6 Mo at 2.24 Å.", "DFT ends in this structure both from the starting structure and from a learned potential's guess.", "Formation energy: 0.165 eV per atom, from bcc Mo (space group Im-3m) and graphite (space group P6_3/mmc).", "Magnetism: no moments. No lower state came from starting with parallel spins.", "Band gap (rVV10): none, so it is a metal. The density of states at the Fermi level, averaged over about 0.1 eV, is 0.75 per eV per atom."]}, "run_times": {"this_calculation": ["The learned potential PET-MAD, first guess at the structure, which DFT may not use (8 atoms): 12 s on 4 vCPUs (AMD EPYC).", "VASP, rVV10 single point, 5 runs (8 atoms): from 23 s (363 k-points, light settings) to 59 s (676 k-points) on 16 vCPUs (AMD EPYC), summing to 3.3 min.", "The learned potential PET-OMat, finite-difference Hessian to precondition DFT's relaxation, 3 runs (8 atoms): 9 to 11 s each on 4 vCPUs (AMD EPYC), summing to 30 s.", "VASP, rVV10 relaxation, 3 runs (8 atoms): from 2.3 min (98 k-points, 3 steps) to 6.5 min (676 k-points, 5 steps) on 16 vCPUs, summing to 11 min.", "VASP, rVV10 single point with band energies (8 atoms, 676 k-points, bands at 123 k-points): 5.6 min on 16 vCPUs (Intel Xeon).", "Together these used 5.4 vCPU-hours."]}}